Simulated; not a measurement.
{"formula": "CsCrGe2Cl8", "space_group": "P-3", "property": "electric field gradients and quadrupole couplings", "method": {"name": "r²SCAN+U+rVV10 (U = 1 eV on Cr)", "program": "dft", "known_error": "In our tests on 74 crystals, none a known magnet or with a U, 83 quadrupole couplings lay typically 10% from the measured ones, but small ones can be far off, and in four salts with nearly degenerate d orbitals Fe's Mössbauer splittings were mostly 1.6 to 3 times too large."}, "notes": ["The gradients are for atoms at rest. Vzz is the tensor's principal value of largest size. A coupling is the size of eQVzz/h, for the isotope's tabulated quadrupole moment Q (Stone, IAEA, INDC(NDS)-0833, 2021). A site's number counts its element's sites in the structure's order.", "The gradients are those of the magnetic state, whose order, uneven filling of the orbitals or slight distortion can give a site a gradient or an asymmetry that the structure's symmetry forbids. Where it makes a site's atoms differ, the largest is given. An NQR line leaves out the hyperfine field of that order, which would split it.", "The remaining notes are on the crystal's structure and ground state.", "In our tests on five chlorides and bromides, the gap in r²SCAN with a U was up to 1.5 eV too narrow.", "r²SCAN+U+rVV10 can choose the wrong magnetic order, or give one to a crystal that really has none."], "caution": "Some of these results are doubtful; see the notes after them.", "structure": {"cell": {"a": 6.53, "c": 8.628}, "sites": [["Cs", "1a", 0, 0, 0], ["Cr", "1b", 0, 0, 0.5], ["Ge", "2d", "1/3", "2/3", 0.344], ["Cl", "2d", "1/3", "2/3", 0.0811], ["Cl", "6g", 0.0725, 0.3228, 0.6587]], "relaxed_in": "r²SCAN+U+rVV10 (U = 1 eV on Cr)", "starting_structure": "a calculated one from the Alexandria database"}, "values": {"sites": {"Cs": {"Vzz_1e21_V_per_m2": -4.31, "asymmetry": 0.0, "isotope": "133Cs", "quadrupole_coupling_size_MHz": 0.357, "highest_NQR_line_MHz": 0.077}, "Cr": {"Vzz_1e21_V_per_m2": -0.125, "asymmetry": 0.0, "isotope": "53Cr", "quadrupole_coupling_size_MHz": 0.452, "highest_NQR_line_MHz": 0.226}, "Ge": {"Vzz_1e21_V_per_m2": -15.5, "asymmetry": 0.0, "isotope": "73Ge", "quadrupole_coupling_size_MHz": 73.7, "highest_NQR_line_MHz": 12.3}, "Cl1": {"Vzz_1e21_V_per_m2": 14.1, "asymmetry": 0.0, "Vzz_axis": "along c (towards a neighbouring Ge)", "isotope": "35Cl", "quadrupole_coupling_size_MHz": 27.9, "highest_NQR_line_MHz": 14.0}, "Cl2": {"Vzz_1e21_V_per_m2": 9.18, "asymmetry": 0.96, "Vzz_axis": "at 17° to its shortest bond (to Cr)", "isotope": "35Cl", "quadrupole_coupling_size_MHz": 18.1, "highest_NQR_line_MHz": 10.4}}}, "ground_state": {"method": "r²SCAN+U+rVV10", "program": "dft", "energy_above_hull_meV_per_atom": 35, "magnetic_order": "ferromagnetic", "kind_of_order_is_decided_in_this_method": false}, "notes_on_the_results": {"notes": ["By Löwdin's projections, Cl1's p orbital along the axis of Vzz holds 1.60 electrons, and the two across it 1.88 each on average; Cl2's p orbital along the axis of Vzz holds 1.70 electrons, and the two across it 1.84 each on average. These counts move charge from anions to cations, so they compare only between sites with like neighbours, and to about 0.03 electron. In our tests such counts followed large changes of a gradient, but not always those of about 10%.", "Where the asymmetry is near 1, Vzz's sign and axis say little.", "The remaining notes are on the crystal's structure and ground state.", "The magnetic order is undecided, since the lowest states are too close to rank with confidence.", "The gap depends on the order: in r²SCAN+U+rVV10 and on the same k-points, another state, with opposed spins and no net moment, has a gap that is 0.11 eV wider."]}, "run_times": {"this_property": ["r²SCAN+U+rVV10 single point with electric field gradients (12 atoms, 144 k-points, spin-polarised): 27 s on 16 vCPUs (Intel Xeon).", "r²SCAN+U+rVV10 single point (12 atoms, 144 k-points, spin-polarised): 37 s on 16 vCPUs (Intel Xeon).", "Together these used 17 vCPU-minutes."]}}